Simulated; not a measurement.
{"formula": "CsZnInCl4", "space_group": "P2_1/m", "property": "band gap under pressure", "method": {"name": "r²SCAN+rVV10, from cells of slightly less and more volume with the shape and atoms relaxed, at 0 K", "program": "dft", "known_error": "In our tests of r²SCAN on nine mostly stiff crystals without moments, the gap's dE/d ln V was on average 1.0 eV from the measured one and its dE/dP 7 meV per GPa, though a soft crystal's error per GPa can be many times that."}, "notes": ["The remaining notes are on the crystal's structure and ground state.", "The gap of a halide in r²SCAN+rVV10 is typically 25 to 35% too narrow, by our tests."], "values": {"gap_slope_with_pressure_meV_per_GPa": -134, "gap_slope_with_log_volume_eV": 2.26, "least_direct_gap_slope_with_log_volume_eV": 2.44, "hydrostatic_bulk_modulus_GPa": 16.9}, "structure": {"cell": {"a": 6.362, "b": 7.069, "c": 9.44, "beta": 102.86}, "sites": [["Cs", "2e", 0.2304, 0.25, 0.099], ["Zn", "2e", 0.4002, 0.25, 0.7143], ["In", "2e", 0.8367, 0.25, 0.4967], ["Cl", "2e", 0.3634, 0.25, 0.4676], ["Cl", "2e", 0.75, 0.25, 0.8277], ["Cl", "4f", 0.2434, 0.5124, 0.7795]], "relaxed_in": "r²SCAN+rVV10", "starting_structure": "a calculated one from the Alexandria database"}, "ground_state": {"method": "r²SCAN+rVV10", "program": "dft", "energy_above_hull_meV_per_atom": 3, "band_gap_eV": 3.15, "magnetic_order": "none"}, "notes_on_the_results": {"notes": ["With 2% less and more volume (steps of 0.02 in ln V), and the shape and atoms relaxed, the pressure changes by +0.36 and −0.32 GPa, which is a bulk modulus of 16.9 GPa. Each 1% of volume changes a by 0.45%, b by 0.29% and c by 0.29%, and the angles too.", "The r²SCAN+rVV10 gap changes by −44 meV when squeezed and by +46 meV when stretched, so dE/d ln V is 2.26 eV and dE/dP is −133.9 meV per GPa.", "The least direct gap changes by −48 meV when squeezed and by +50 meV when stretched, so its dE/d ln V is 2.44 eV and its dE/dP is −144.2 meV per GPa."]}, "run_times": {"this_property": ["r²SCAN+rVV10 relaxation in a fixed cell, 9 runs (14 atoms, 90 k-points): from 9 s (1 step) to 64 s (3 steps) on 16 vCPUs (Intel Xeon), summing to 3.9 min.", "r²SCAN+rVV10 single point with band energies, 3 runs (14 atoms, 24 k-points): from 11 s (bands at 39 k-points) to 14 s (bands at 59 k-points) on 16 vCPUs (Intel Xeon), summing to 37 s.", "Together these used 72 vCPU-minutes."]}}